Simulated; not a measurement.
{"formula": "CrZrO4", "space_group": "P1", "property": "relaxed structure and formation energy", "method": {"name": "r²SCAN+U (U = 1 eV on Cr)", "program": "dft", "known_error": "On oxides and halides with a U in our tests, it missed measured formation enthalpies by 0.03 eV per atom and volumes by 1% on average. Its competing phases and elements may have used any of our builds. Put on one zero, their energies agreed within 0.13 meV per atom in nine of ten, but about one magnetic run in fifty ended in another state."}, "notes": ["A learned potential took the relaxation's first steps, and DFT finished it. No distortion of lower symmetry was looked for, except any that an order of spins or orbitals brings, so the crystal may be unstable against one.", "The hull is built from a list of measured and predicted phases of these elements, in the same method. Most of those were relaxed by a learned potential and then loosely by DFT, which in a few left the potential's cell as it was.", "The energies of the metals with a U, and of O₂, F₂ and Cl₂, each have a shift that is fitted to measured formation enthalpies.", "A label such as Cr1 counts that element's sites, in the structure's order.", "The formation energy is relative to Cr's fitted energy, ω-Zr (not its usual form) and O₂'s fitted energy.", "r²SCAN+U can choose the wrong magnetic order, or give one to a crystal that really has none."], "caution": "Some of these results are doubtful; see the notes after them.", "structure": {"cell": {"a": 4.735, "b": 4.859, "c": 11.588, "alpha": 90.51, "beta": 90.6, "gamma": 90.01}, "sites": [["Cr", "1a", 0, 0, 0], ["Cr", "1a", 0.0017, 0.5059, 0.1442], ["Cr", "1a", 0.504, 0.9711, 0.5004], ["Cr", "1a", 0.5254, 0.4897, 0.6439], ["Zr", "1a", 0.0117, 0.4672, 0.409], ["Zr", "1a", 0.0251, 0.9939, 0.7351], ["Zr", "1a", 0.494, 0.497, 0.9089], ["Zr", "1a", 0.5083, 0.0104, 0.2354], ["O", "1a", 0.2276, 0.8232, 0.8823], ["O", "1a", 0.23, 0.3301, 0.2624], ["O", "1a", 0.2363, 0.2969, 0.0241], ["O", "1a", 0.2366, 0.7991, 0.1221], ["O", "1a", 0.2834, 0.7873, 0.6213], ["O", "1a", 0.2947, 0.3198, 0.7611], ["O", "1a", 0.2914, 0.2979, 0.5211], ["O", "1a", 0.2932, 0.8263, 0.386], ["O", "1a", 0.7294, 0.6435, 0.7582], ["O", "1a", 0.7318, 0.1457, 0.3833], ["O", "1a", 0.7349, 0.1656, 0.6243], ["O", "1a", 0.743, 0.6755, 0.5219], ["O", "1a", 0.7849, 0.6753, 0.0185], ["O", "1a", 0.7852, 0.1765, 0.1236], ["O", "1a", 0.7921, 0.1467, 0.8864], ["O", "1a", 0.7907, 0.649, 0.2569]], "relaxed_in": "r²SCAN+U (U = 1 eV on Cr)", "before_relaxation": {"source": "a calculated one from the Materials Project", "space_group": "P1", "cell": {"a": 4.79, "b": 4.935, "c": 11.77, "alpha": 90.53, "beta": 90.63, "gamma": 90.04}, "sites": [["Cr", "1a", 0, 0, 0], ["Cr", "1a", 0.0021, 0.5054, 0.1405], ["Cr", "1a", 0.5075, 0.9759, 0.5005], ["Cr", "1a", 0.5197, 0.4916, 0.64], ["Zr", "1a", 0.0121, 0.4731, 0.4044], ["Zr", "1a", 0.0214, 0.9945, 0.7356], ["Zr", "1a", 0.4942, 0.4977, 0.9048], ["Zr", "1a", 0.5088, 0.0101, 0.2358], ["O", "1a", 0.2274, 0.825, 0.881], ["O", "1a", 0.2315, 0.3319, 0.2593], ["O", "1a", 0.234, 0.3036, 0.0208], ["O", "1a", 0.2347, 0.8049, 0.1213], ["O", "1a", 0.2814, 0.7941, 0.6212], ["O", "1a", 0.2906, 0.3221, 0.7586], ["O", "1a", 0.2918, 0.3047, 0.5178], ["O", "1a", 0.2947, 0.829, 0.3848], ["O", "1a", 0.7272, 0.6449, 0.7557], ["O", "1a", 0.7334, 0.1491, 0.382], ["O", "1a", 0.7327, 0.165, 0.6235], ["O", "1a", 0.7436, 0.6749, 0.5184], ["O", "1a", 0.783, 0.6747, 0.016], ["O", "1a", 0.7839, 0.1774, 0.1234], ["O", "1a", 0.79, 0.1481, 0.8849], ["O", "1a", 0.7925, 0.6519, 0.2546]]}}, "values": {"formation_energy_eV_per_atom": -2.881, "energy_above_hull_meV_per_atom": 78, "band_gap_eV": 0.79, "gap_is_direct": false, "least_direct_gap_eV": 0.84, "density_g_per_cm3": 5.16, "volume_Å3_per_atom": 11.11, "magnetic_order": "ferromagnetic", "kind_of_order_is_decided_in_this_method": true, "net_moment_μB_per_formula_unit": 2.0, "dimensions_of_bonding": 3, "is_polar": true, "nearest_neighbours_Å": {"Cr–O": 1.79, "Zr–O": 2.02}, "neighbours": {"Cr1, Cr2, Cr3 and Cr4": "6 O at 1.79 to 2.05 Å [CrO₆ octahedron, uneven bonds, angles 78 to 99°]", "Zr1, Zr2, Zr3 and Zr4": "6 O at 2.02 to 2.23 Å [ZrO₆ octahedron, uneven bonds, angles 74 to 102°]", "O1, O2, O6, O8, O9, O10, O15 and O16": "1 Cr at 1.79 to 1.94 Å and 2 Zr at 2.05 to 2.23 Å", "O3, O5, O7, O11, O12, O13 and O14": "2 Cr at 1.84 to 2.05 Å and 1 Zr at 2.02 to 2.09 Å", "O4": "2 Cr at 1.83 and 2.05 Å and 1 Zr at 2.09 Å"}, "shortest_distances_of_other_pairs_Å": {"Cr–Cr": 2.88, "Cr–Zr": 3.07, "Zr–Zr": 3.8}, "lowest_mixture_of_other_formulas": [{"formula": "CrO2", "space_group": "P4_2/mnm", "share_of_atoms": 0.5, "formation_energy_eV_per_atom": -2.077, "structure_is_from": "the Materials Project"}, {"formula": "ZrO2", "space_group": "P2_1/c", "share_of_atoms": 0.5, "formation_energy_eV_per_atom": -3.841, "structure_is_from": "the Materials Project"}], "energy_above_that_mixture_meV_per_atom": 78}, "notes_on_the_results": {"notes": ["Through its 6 O, each Cr shares edges with 2 Cr and 1 Zr, and corners with 6 Zr. Through its 6 O, each Zr shares an edge with 1 Cr, and corners with 6 Cr and 4 Zr (Zr–O–Zr 132 to 135°).", "No other structure of this formula was found to lie lower.", "Occupations of the d shells' natural orbitals, out of 1 for each spin, with U = 1 eV on Cr: Cr1, majority 0.97 × 2, 0.42, 0.37, 0.35 and minority 0.33, 0.31, 0.20, 0.14, 0.13; Cr2, majority 0.98, 0.97, 0.42, 0.38, 0.35 and minority 0.33, 0.31, 0.20, 0.14, 0.13; Cr3, majority 0.97 × 2, 0.42, 0.38, 0.35 and minority 0.33, 0.31, 0.20, 0.14, 0.13; Cr4, majority 0.97 × 2, 0.43, 0.37, 0.35 and minority 0.33, 0.31, 0.20, 0.14, 0.13.", "The electrons with a U may settle in several states, and this is the lowest that a search found in this cell.", "The band gap is indirect, from the zone-boundary point k = (0.5, 0, −0.5) to a point near k = (−0.08, 0.06, 0.44). Both edges of the gap belong to the majority spin. The least direct gap within one spin lies at the zone-boundary point k = (0.5, 0, 0). Here k is in the reciprocal axes of the conventional cell.", "In our tests on oxides of tetravalent or pentavalent Cr, so narrow a gap in r²SCAN with a U was typically a quarter of HSE06's. So it may be several times too narrow, though the only one that we could set against measurement was too wide."]}, "run_times": {"relaxation_and_ground_state": ["The learned potential PET-OMat, first guess at the structure, which DFT may not use (24 atoms): 11 s on 4 vCPUs (AMD EPYC).", "r²SCAN+U single point (24 atoms, 32 k-points, spin-polarised): 18 s on 16 vCPUs (AMD EPYC).", "r²SCAN+U search for the lowest filling of the orbitals, 2 runs (24 atoms, 12 k-points, spin-polarised, light settings): 29 to 79 s each on 4 vCPUs (AMD EPYC).", "r²SCAN+U single point, 44 runs: from 13 s (24 atoms, 72 k-points, light settings) to 69 s (24 atoms, 144 k-points, spin-polarised) on 16 vCPUs (AMD EPYC), summing to 31 min.", "r²SCAN+U single point, 2 runs (24 atoms, 18 k-points, spin-polarised, light settings): 22 to 28 s each on 4 vCPUs (AMD EPYC).", "r²SCAN+U relaxation, 8 runs (spin-polarised): from 59 s (24 atoms, 72 k-points, 6 steps) to 2.1 min (48 atoms, 36 k-points, 9 steps) on 16 vCPUs (AMD EPYC), summing to 11 min.", "r²SCAN+U single point with band energies, 2 runs (24 atoms, 144 k-points, spin-polarised): 62 s (bands at 59 k-points) and 1.9 min (bands at 250 k-points) on 16 vCPUs (AMD EPYC).", "Together these used 12 vCPU-hours."]}}